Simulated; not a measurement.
{"material": "amorphous Be₀.₆Hf₀.₄O₁.₄ on Ge", "family": "amorphous insulators on silicon, germanium and other cubic channels", "design": {"channel": "Ge", "host": "Be", "guest": "Hf", "share": 0.4, "nitrogen": 0}, "what": "one periodic stack of amorphous Be₀.₆Hf₀.₄O₁.₄ and Ge(001), with two interfaces", "formula": "Be36Hf24Ge88O100", "method": "A stack is periodic, with two abrupt interfaces on Ge(001), and has no native oxide, interlayer, hydrogen or fixed charge. The insulator has just enough extra anions to take the electrons of the faces' cut bonds. The insulator was melted and quenched between the faces by the learned potential PET-MAD, with every mass set to 25 u, under restraints that keep the channel whole, its back bonds free of anions, the anions apart and the film unpolarised. Then r²SCAN relaxed it for up to about eight steps at one k-point, with the channel's inner planes held, and lined up the two sides by the potentials at their atoms. The insulator's edges are medians over 6 cells of the glass alone, which PET-MAD quenched and r²SCAN relaxed. They are from PBE0 with 1/ε∞ of exact exchange, in one snapshot of PET-MAD's zero-point and 300 K vibrations. The channel's edges are HSE06's at r²SCAN's lattice, with the valence edge raised as spin–orbit coupling raises r²SCAN's. The code is our DFT code, but for the channel's lattice and spin–orbit shift and the glass's ε∞, which are VASP's.", "check_against_measurements": {"summary": "This method failed its check, against internal photoemission from one group on 12 channels and photoemission from seven groups on silicon. Between channels, a change in the insulator's conduction edge over the channel's valence edge was 0.68 eV off (root mean square), where 0.5 was allowed and predicting no change gives 0.70. A change of insulator was 0.69 eV off for electrons, against 0.64, and 0.87 for holes, against 0.92. Without silica, both were about twice as far off as predicting no change. Against internal photoemission, the conduction edges of insulators other than silica lay 0.5 eV too low on silicon, on average, and 0.5 eV too high on germanium. Barriers for holes were 0.7 eV too high on average, and Al₂O₃'s and HfO₂'s on silicon 0.9 to 2.3 eV too high. Nine of the alloy channels weren't compared, SiGe among them. The channel's gap, which the barrier for electrons subtracts, is unchecked, as are the density, the permittivity and the bonds.", "properties": {}}, "caveats": ["The potential feels no long-range field, and it sets where the ions near the interface end up, and so the interface's dipole. Melting eight pairs again in r²SCAN moved their mean barriers by up to 0.7 eV, and the standard errors leave that out.", "A stack has a gap if r²SCAN gives it over 0.3 eV at its one k-point. The others are averaged in, and the mean is unsound if they are the majority.", "By our own rule, a cell is partly crystallised if its cations' strongest Bragg peak is over half a perfect crystal's. Glassy ones have 0.15 to 0.4 of it, and some lie between.", "The hybrid's gaps of these glasses can miss those of real films by about 2 eV either way. Silica's is 9.9 eV against a measured 8.9 (Afanas'ev and Stesmans, 2000)."], "this_stack": {"electron_barrier_ev": 2.964, "hole_barrier_ev": 3.369, "r2scan_gap_at_one_k_point_ev": 0.729}, "mean_of_all_stacks": {"electron_barrier_ev": 3.262, "hole_barrier_ev": 3.072, "percent_with_a_gap": 90.0}, "partly_crystallised": false, "strongest_bragg_peak_of_the_cations": 0.165, "mean_atom_of_the_channel_faces": {"bonds_to_insulator_anions": 2.125, "bonds_to_insulator_cations": 0.062, "bonds_along_the_face": 0.0, "share_with_under_four_bonds": 0.062}, "largest_force_left_ev_angstrom": 0.058, "quench_ps": 13.8, "structure_from_learned_potential": {"lattice_angstrom": [[11.361, 0.0, 0.0], [0.0, 11.361, 0.0], [0.0, 0.0, 30.059]], "sites_fractional": [["Ge", 0.0317, 0.0147, 0.4721], ["Ge", 0.255, 0.2345, 0.4655], ["Ge", 0.0547, 0.5456, 0.4819], ["Ge", 0.2488, 0.7638, 0.4572], ["Ge", 0.5386, 0.0192, 0.4754], ["Ge", 0.7325, 0.2493, 0.4786], ["Ge", 0.4746, 0.5365, 0.4731], ["Ge", 0.7144, 0.6875, 0.4858], ["Ge", 0.1337, 0.3896, 0.429], ["Ge", 0.3957, 0.1182, 0.4231], ["Ge", 0.124, 0.8916, 0.4155], ["Ge", 0.3747, 0.6354, 0.4146], ["Ge", 0.614, 0.3894, 0.4327], ["Ge", 0.8773, 0.1332, 0.4316], ["Ge", 0.6464, 0.8651, 0.4312], ["Ge", 0.8769, 0.6245, 0.4335], ["Ge", 0.0035, 0.2569, 0.3822], ["Ge", 0.2603, 0.0095, 0.3748], ["Ge", 0.9949, 0.7497, 0.3791], ["Ge", 0.25, 0.5005, 0.3755], ["Ge", 0.5063, 0.2589, 0.3792], ["Ge", 0.7542, 0.0029, 0.3815], ["Ge", 0.5118, 0.7637, 0.3775], ["Ge", 0.7517, 0.5003, 0.3823], ["Ge", 0.125, 0.125, 0.3307], ["Ge", 0.375, 0.375, 0.3307], ["Ge", 0.125, 0.625, 0.3307], ["Ge", 0.375, 0.875, 0.3307], ["Ge", 0.625, 0.125, 0.3307], ["Ge", 0.875, 0.375, 0.3307], ["Ge", 0.625, 0.625, 0.3307], ["Ge", 0.875, 0.875, 0.3307], ["Ge", 0.0, 0.0, 0.2835], ["Ge", 0.25, 0.25, 0.2835], ["Ge", 0.0, 0.5, 0.2835], ["Ge", 0.25, 0.75, 0.2835], ["Ge", 0.5, 0.0, 0.2835], ["Ge", 0.75, 0.25, 0.2835], ["Ge", 0.5, 0.5, 0.2835], ["Ge", 0.75, 0.75, 0.2835], ["Ge", 0.125, 0.375, 0.2362], ["Ge", 0.375, 0.125, 0.2362], ["Ge", 0.125, 0.875, 0.2362], ["Ge", 0.375, 0.625, 0.2362], ["Ge", 0.625, 0.375, 0.2362], ["Ge", 0.875, 0.125, 0.2362], ["Ge", 0.625, 0.875, 0.2362], ["Ge", 0.875, 0.625, 0.2362], ["Ge", 0.0, 0.25, 0.189], ["Ge", 0.25, 0.0, 0.189], ["Ge", 0.0, 0.75, 0.189], ["Ge", 0.25, 0.5, 0.189], ["Ge", 0.5, 0.25, 0.189], ["Ge", 0.75, 0.0, 0.189], ["Ge", 0.5, 0.75, 0.189], ["Ge", 0.75, 0.5, 0.189], ["Ge", 0.125, 0.125, 0.1417], ["Ge", 0.375, 0.375, 0.1417], ["Ge", 0.125, 0.625, 0.1417], ["Ge", 0.375, 0.875, 0.1417], ["Ge", 0.625, 0.125, 0.1417], ["Ge", 0.875, 0.375, 0.1417], ["Ge", 0.625, 0.625, 0.1417], ["Ge", 0.875, 0.875, 0.1417], ["Ge", 0.9946, 0.0018, 0.0919], ["Ge", 0.2405, 0.2597, 0.0952], ["Ge", 0.9989, 0.4954, 0.0929], ["Ge", 0.2491, 0.7545, 0.0958], ["Ge", 0.5008, 0.9976, 0.0942], ["Ge", 0.7584, 0.2452, 0.0908], ["Ge", 0.5065, 0.4936, 0.0952], ["Ge", 0.7511, 0.7533, 0.0915], ["Ge", 0.1066, 0.3613, 0.0418], ["Ge", 0.372, 0.1354, 0.0543], ["Ge", 0.1266, 0.8772, 0.0471], ["Ge", 0.3694, 0.616, 0.0551], ["Ge", 0.6367, 0.3793, 0.0443], ["Ge", 0.8975, 0.1401, 0.0379], ["Ge", 0.6253, 0.8795, 0.0428], ["Ge", 0.8901, 0.6316, 0.045], ["Ge", 0.045, 0.2441, 0.9644], ["Ge", 0.2359, 0.0308, 0.0071], ["Ge", 0.0467, 0.7223, 0.9979], ["Ge", 0.2379, 0.5045, 0.0068], ["Ge", 0.5056, 0.2403, 0.0047], ["Ge", 0.7365, 0.0295, 0.9969], ["Ge", 0.5082, 0.718, 0.0079], ["Ge", 0.7574, 0.5207, 0.9955], ["O", 0.2341, 0.4476, 0.8727], ["Be", 0.8275, 0.8749, 0.8191], ["O", 0.7031, 0.3072, 0.8947], ["O", 0.5942, 0.6185, 0.7614], ["O", 0.4256, 0.9134, 0.7146], ["Hf", 0.8348, 0.6676, 0.5727], ["O", 0.472, 0.5789, 0.5946], ["Hf", 0.3173, 0.2507, 0.7187], ["Be", 0.7714, 0.2084, 0.577], ["Hf", 0.2736, 0.0826, 0.6236], ["O", 0.3435, 0.5566, 0.7483], ["O", 0.4873, 0.4558, 0.9026], ["Be", 0.4524, 0.617, 0.6517], ["O", 0.6191, 0.1251, 0.7963], ["O", 0.4986, 0.2872, 0.7328], ["O", 0.4667, 0.8037, 0.5668], ["Be", 0.4426, 0.7899, 0.914], ["O", 0.8004, 0.9862, 0.7898], ["Be", 0.4173, 0.4659, 0.5665], ["Be", 0.0298, 0.6986, 0.6158], ["Be", 0.4022, 0.2513, 0.5563], ["Be", 0.0926, 0.9057, 0.6451], ["O", 0.4771, 0.8733, 0.8098], ["Be", 0.2219, 0.6666, 0.6255], ["O", 0.9887, 0.473, 0.8777], ["O", 0.7716, 0.1195, 0.8687], ["O", 0.9756, 0.9466, 0.6275], ["O", 0.9913, 0.7762, 0.9486], ["Hf", 0.1986, 0.4036, 0.6385], ["O", 0.8629, 0.9091, 0.8694], ["Be", 0.8726, 0.0167, 0.6081], ["Be", 0.5391, 0.1144, 0.6062], ["O", 0.7751, 0.5302, 0.9351], ["O", 0.8802, 0.5568, 0.8029], ["Be", 0.4042, 0.6838, 0.5709], ["O", 0.6451, 0.1996, 0.5961], ["O", 0.1406, 0.6789, 0.4878], ["O", 0.9212, 0.2276, 0.9303], ["O", 0.1212, 0.0611, 0.7642], ["O", 0.1044, 0.492, 0.5357], ["O", 0.6394, 0.8207, 0.7224], ["Hf", 0.2062, 0.1736, 0.8147], ["Hf", 0.7578, 0.9644, 0.7261], ["O", 0.109, 0.5482, 0.799], ["Be", 0.5127, 0.8188, 0.7028], ["O", 0.6562, 0.4369, 0.6102], ["Be", 0.9946, 0.5137, 0.828], ["Hf", 0.1527, 0.8201, 0.5528], ["Be", 0.075, 0.5879, 0.6826], ["O", 0.2633, 0.6671, 0.5726], ["O", 0.5034, 0.7522, 0.6579], ["O", 0.2925, 0.2365, 0.5244], ["Hf", 0.263, 0.976, 0.7316], ["O", 0.2724, 0.9441, 0.5777], ["O", 0.4586, 0.4451, 0.809], ["O", 0.4918, 0.3521, 0.5577], ["O", 0.7673, 0.7817, 0.5276], ["O", 0.6792, 0.6764, 0.6053], ["O", 0.1399, 0.7504, 0.8443], ["O", 0.7652, 0.9203, 0.6166], ["Be", 0.7591, 0.113, 0.814], ["Hf", 0.5888, 0.5932, 0.9177], ["Be", 0.6068, 0.5632, 0.6006], ["O", 0.3696, 0.1028, 0.685], ["O", 0.3099, 0.6131, 0.6602], ["O", 0.743, 0.5544, 0.5227], ["Hf", 0.0759, 0.7163, 0.7772], ["Be", 0.6767, 0.692, 0.7301], ["O", 0.1834, 0.9771, 0.6718], ["Be", 0.2876, 0.5316, 0.7026], ["O", 0.8676, 0.8531, 0.6981], ["O", 0.6437, 0.5611, 0.8547], ["O", 0.9413, 0.7897, 0.805], ["Be", 0.4909, 0.0249, 0.6873], ["O", 0.2706, 0.326, 0.7874], ["O", 0.1382, 0.7875, 0.6252], ["O", 0.4633, 0.0028, 0.5244], ["O", 0.3346, 0.8493, 0.8952], ["O", 0.8854, 0.6699, 0.8767], ["Be", 0.1824, 0.1566, 0.5372], ["O", 0.0196, 0.677, 0.7139], ["Hf", 0.8042, 0.4755, 0.7504], ["Hf", 0.0024, 0.8117, 0.8843], ["O", 0.0054, 0.7157, 0.5636], ["Be", 0.0176, 0.4518, 0.5759], ["O", 0.5591, 0.6624, 0.4889], ["O", 0.6277, 0.6172, 0.9875], ["O", 0.791, 0.6275, 0.7154], ["O", 0.891, 0.4938, 0.5746], ["O", 0.5187, 0.0225, 0.8836], ["O", 0.3292, 0.977, 0.9658], ["O", 0.1365, 0.3438, 0.934], ["Be", 0.0171, 0.2085, 0.5954], ["Hf", 0.254, 0.0174, 0.9064], ["O", 0.736, 0.0103, 0.9383], ["O", 0.3792, 0.6598, 0.8285], ["O", 0.2274, 0.2388, 0.6527], ["O", 0.6637, 0.3943, 0.7816], ["Hf", 0.3012, 0.8165, 0.8313], ["O", 0.3481, 0.1127, 0.7694], ["Hf", 0.5937, 0.8398, 0.6114], ["Be", 0.1069, 0.4241, 0.8944], ["Be", 0.5991, 0.3278, 0.587], ["O", 0.1436, 0.4853, 0.7025], ["Hf", 0.9768, 0.1878, 0.7575], ["O", 0.4487, 0.7034, 0.9537], ["O", 0.9024, 0.7153, 0.6375], ["O", 0.1476, 0.6115, 0.9783], ["Be", 0.2412, 0.5348, 0.5492], ["O", 0.3721, 0.5247, 0.5181], ["O", 0.494, 0.2398, 0.8613], ["Hf", 0.5694, 0.7131, 0.8201], ["O", 0.1007, 0.9566, 0.8965], ["O", 0.261, 0.1914, 0.8822], ["Hf", 0.6005, 0.1551, 0.9111], ["O", 0.1255, 0.2636, 0.7271], ["O", 0.4129, 0.1605, 0.5938], ["O", 0.293, 0.8374, 0.5063], ["O", 0.6142, 0.0709, 0.7091], ["O", 0.7746, 0.3061, 0.5344], ["Be", 0.8845, 0.5505, 0.8992], ["O", 0.2181, 0.8232, 0.765], ["O", 0.7112, 0.3761, 0.6999], ["O", 0.2888, 0.0058, 0.8368], ["O", 0.8388, 0.1225, 0.7147], ["O", 0.2868, 0.4391, 0.5849], ["O", 0.1319, 0.1371, 0.5826], ["Be", 0.6449, 0.4433, 0.6622], ["O", 0.6227, 0.1417, 0.9845], ["O", 0.0955, 0.5773, 0.6309], ["O", 0.4593, 0.235, 0.9474], ["O", 0.7332, 0.7658, 0.8155], ["Hf", 0.2903, 0.4993, 0.8109], ["O", 0.1346, 0.1351, 0.4882], ["Be", 0.0784, 0.3884, 0.7288], ["O", 0.0501, 0.3425, 0.6048], ["Be", 0.793, 0.4427, 0.5451], ["Be", 0.874, 0.8583, 0.6445], ["O", 0.5443, 0.5283, 0.6779], ["O", 0.5272, 0.9964, 0.6335], ["O", 0.8131, 0.2229, 0.7871], ["Be", 0.8227, 0.2343, 0.8953], ["O", 0.0432, 0.2246, 0.8178], ["O", 0.3427, 0.4053, 0.6885], ["Hf", 0.5933, 0.3855, 0.8463], ["Hf", 0.3377, 0.3429, 0.9135], ["Be", 0.8901, 0.7139, 0.6937], ["O", 0.6394, 0.1316, 0.4943], ["O", 0.9472, 0.3795, 0.7404], ["Hf", 0.6739, 0.223, 0.7392], ["Be", 0.8425, 0.6794, 0.8269], ["O", 0.8876, 0.1486, 0.5913], ["O", 0.149, 0.1202, 0.9669], ["Hf", 0.502, 0.4667, 0.7408], ["O", 0.3344, 0.4273, 0.9717], ["Hf", 0.4749, 0.0525, 0.8209], ["Be", 0.8026, 0.005, 0.8941], ["O", 0.0447, 0.9318, 0.5205], ["O", 0.5545, 0.748, 0.8875], ["Be", 0.3839, 0.9043, 0.5435]]}, "structure_after_r2scan": {"lattice_angstrom": [[11.361, 0.0, 0.0], [0.0, 11.361, 0.0], [0.0, 0.0, 30.059]], "sites_fractional": [["Ge", 0.0244, 0.0079, 0.4702], ["Ge", 0.2463, 0.2289, 0.4655], ["Ge", 0.0472, 0.5397, 0.4796], ["Ge", 0.2424, 0.7571, 0.456], ["Ge", 0.5277, 0.0127, 0.4756], ["Ge", 0.7219, 0.2394, 0.4772], ["Ge", 0.4707, 0.5312, 0.4727], ["Ge", 0.7089, 0.6877, 0.4824], ["Ge", 0.1315, 0.3867, 0.4283], ["Ge", 0.389, 0.1159, 0.4239], ["Ge", 0.1204, 0.8872, 0.4148], ["Ge", 0.3717, 0.6313, 0.4147], ["Ge", 0.6101, 0.3843, 0.4326], ["Ge", 0.871, 0.1289, 0.4313], ["Ge", 0.6389, 0.8633, 0.4313], ["Ge", 0.8706, 0.6204, 0.4329], ["Ge", 0.0005, 0.2528, 0.3816], ["Ge", 0.257, 0.0063, 0.3743], ["Ge", 0.9915, 0.745, 0.3784], ["Ge", 0.2479, 0.4978, 0.3747], ["Ge", 0.5019, 0.2546, 0.3788], ["Ge", 0.7493, 0.9985, 0.3808], ["Ge", 0.5089, 0.761, 0.377], ["Ge", 0.7491, 0.4967, 0.3813], ["Ge", 0.125, 0.125, 0.3307], ["Ge", 0.375, 0.375, 0.3307], ["Ge", 0.125, 0.625, 0.3307], ["Ge", 0.375, 0.875, 0.3307], ["Ge", 0.625, 0.125, 0.3307], ["Ge", 0.875, 0.375, 0.3307], ["Ge", 0.625, 0.625, 0.3307], ["Ge", 0.875, 0.875, 0.3307], ["Ge", 0.0, 0.0, 0.2835], ["Ge", 0.25, 0.25, 0.2835], ["Ge", 0.0, 0.5, 0.2835], ["Ge", 0.25, 0.75, 0.2835], ["Ge", 0.5, 0.0, 0.2835], ["Ge", 0.75, 0.25, 0.2835], ["Ge", 0.5, 0.5, 0.2835], ["Ge", 0.75, 0.75, 0.2835], ["Ge", 0.125, 0.375, 0.2362], ["Ge", 0.375, 0.125, 0.2362], ["Ge", 0.125, 0.875, 0.2362], ["Ge", 0.375, 0.625, 0.2362], ["Ge", 0.625, 0.375, 0.2362], ["Ge", 0.875, 0.125, 0.2362], ["Ge", 0.625, 0.875, 0.2362], ["Ge", 0.875, 0.625, 0.2362], ["Ge", 0.0, 0.25, 0.189], ["Ge", 0.25, 0.0, 0.189], ["Ge", 0.0, 0.75, 0.189], ["Ge", 0.25, 0.5, 0.189], ["Ge", 0.5, 0.25, 0.189], ["Ge", 0.75, 0.0, 0.189], ["Ge", 0.5, 0.75, 0.189], ["Ge", 0.75, 0.5, 0.189], ["Ge", 0.125, 0.125, 0.1417], ["Ge", 0.375, 0.375, 0.1417], ["Ge", 0.125, 0.625, 0.1417], ["Ge", 0.375, 0.875, 0.1417], ["Ge", 0.625, 0.125, 0.1417], ["Ge", 0.875, 0.375, 0.1417], ["Ge", 0.625, 0.625, 0.1417], ["Ge", 0.875, 0.875, 0.1417], ["Ge", 0.9958, 0.0007, 0.0916], ["Ge", 0.2429, 0.2582, 0.0953], ["Ge", 0.0019, 0.4925, 0.0938], ["Ge", 0.2509, 0.7517, 0.0964], ["Ge", 0.5007, 0.9961, 0.0957], ["Ge", 0.7598, 0.2441, 0.0906], ["Ge", 0.5071, 0.4912, 0.0948], ["Ge", 0.7515, 0.7514, 0.0927], ["Ge", 0.106, 0.3565, 0.0424], ["Ge", 0.3713, 0.1278, 0.0542], ["Ge", 0.1276, 0.8729, 0.0472], ["Ge", 0.3682, 0.6124, 0.0546], ["Ge", 0.6343, 0.3705, 0.0423], ["Ge", 0.8909, 0.1323, 0.0362], ["Ge", 0.6236, 0.8778, 0.0451], ["Ge", 0.8887, 0.6278, 0.0469], ["Ge", 0.0315, 0.2243, 0.9658], ["Ge", 0.2373, 0.0225, 0.0059], ["Ge", 0.0421, 0.719, 0.9994], ["Ge", 0.2331, 0.501, 0.0085], ["Ge", 0.5123, 0.2191, 0.0042], ["Ge", 0.7349, 0.0161, 0.9971], ["Ge", 0.5082, 0.7183, 0.0109], ["Ge", 0.7539, 0.5194, 0.9979], ["O", 0.2215, 0.434, 0.8725], ["Be", 0.8106, 0.8637, 0.8201], ["O", 0.6903, 0.2941, 0.8931], ["O", 0.6025, 0.5938, 0.7621], ["O", 0.4037, 0.9005, 0.716], ["Hf", 0.8212, 0.6568, 0.5704], ["O", 0.4582, 0.5678, 0.5954], ["Hf", 0.2997, 0.2397, 0.7174], ["Be", 0.7584, 0.1987, 0.5751], ["Hf", 0.2578, 0.0712, 0.6231], ["O", 0.333, 0.5322, 0.7464], ["O", 0.4825, 0.4635, 0.9075], ["Be", 0.4349, 0.6084, 0.6516], ["O", 0.5952, 0.1316, 0.8072], ["O", 0.4811, 0.2751, 0.7354], ["O", 0.4529, 0.791, 0.5668], ["Be", 0.4343, 0.7819, 0.9135], ["O", 0.7612, 0.9702, 0.7924], ["Be", 0.4059, 0.4546, 0.5662], ["Be", 0.0158, 0.6876, 0.6136], ["Be", 0.3922, 0.2391, 0.557], ["Be", 0.0772, 0.8924, 0.6436], ["O", 0.4651, 0.8503, 0.8069], ["Be", 0.2072, 0.6544, 0.6243], ["O", 0.9784, 0.4627, 0.8778], ["O", 0.7393, 0.0927, 0.878], ["O", 0.9603, 0.9368, 0.6274], ["O", 0.988, 0.7677, 0.9491], ["Hf", 0.1812, 0.3887, 0.6361], ["O", 0.8571, 0.9032, 0.8681], ["Be", 0.8581, 0.0051, 0.6063], ["Be", 0.5279, 0.1043, 0.608], ["O", 0.7722, 0.5254, 0.9377], ["O", 0.8743, 0.552, 0.8019], ["Be", 0.3915, 0.6701, 0.5696], ["O", 0.6337, 0.1896, 0.5963], ["O", 0.1332, 0.6727, 0.487], ["O", 0.9073, 0.2045, 0.931], ["O", 0.0974, 0.0475, 0.7644], ["O", 0.0938, 0.4815, 0.5333], ["O", 0.6182, 0.8034, 0.7237], ["Hf", 0.1933, 0.1626, 0.8151], ["Hf", 0.7358, 0.9498, 0.7278], ["O", 0.0984, 0.5324, 0.7978], ["Be", 0.4925, 0.8073, 0.7029], ["O", 0.6404, 0.4262, 0.6131], ["Be", 0.9855, 0.5017, 0.828], ["Hf", 0.141, 0.8087, 0.5506], ["Be", 0.0625, 0.5755, 0.681], ["O", 0.2507, 0.6547, 0.5717], ["O", 0.487, 0.7436, 0.6574], ["O", 0.2842, 0.2241, 0.5245], ["Hf", 0.2368, 0.9605, 0.7314], ["O", 0.2605, 0.933, 0.5772], ["O", 0.4532, 0.4444, 0.8098], ["O", 0.4807, 0.341, 0.5583], ["O", 0.7581, 0.7751, 0.5271], ["O", 0.6655, 0.6661, 0.6044], ["O", 0.1214, 0.733, 0.8437], ["O", 0.7507, 0.9104, 0.6152], ["Be", 0.7343, 0.096, 0.8207], ["Hf", 0.5862, 0.5951, 0.9208], ["Be", 0.5924, 0.5527, 0.6028], ["O", 0.3534, 0.0927, 0.6842], ["O", 0.2936, 0.6035, 0.6604], ["O", 0.7386, 0.5471, 0.5183], ["Hf", 0.0548, 0.7002, 0.7766], ["Be", 0.6639, 0.6763, 0.7271], ["O", 0.1668, 0.9637, 0.6707], ["Be", 0.2766, 0.5134, 0.7003], ["O", 0.847, 0.842, 0.6973], ["O", 0.6427, 0.5553, 0.8572], ["O", 0.9236, 0.7827, 0.8021], ["Be", 0.4707, 0.0137, 0.6897], ["O", 0.2647, 0.3116, 0.7884], ["O", 0.1242, 0.776, 0.6233], ["O", 0.4588, 0.9904, 0.5259], ["O", 0.3234, 0.832, 0.8939], ["O", 0.8782, 0.6621, 0.8767], ["Be", 0.1721, 0.146, 0.5359], ["O", 0.0062, 0.6655, 0.712], ["Hf", 0.787, 0.4713, 0.7513], ["Hf", 0.9943, 0.8058, 0.8855], ["O", 0.9924, 0.7048, 0.5616], ["Be", 0.0043, 0.439, 0.5722], ["O", 0.5546, 0.6578, 0.4875], ["O", 0.626, 0.6164, 0.9905], ["O", 0.7792, 0.6158, 0.7118], ["O", 0.8787, 0.4826, 0.5726], ["O", 0.4717, 0.0274, 0.878], ["O", 0.3311, 0.971, 0.9642], ["O", 0.12, 0.3268, 0.9349], ["Be", 0.0031, 0.1952, 0.5926], ["Hf", 0.2578, 0.0067, 0.9042], ["O", 0.7656, 0.9455, 0.9478], ["O", 0.3627, 0.646, 0.8261], ["O", 0.2004, 0.2226, 0.6531], ["O", 0.6604, 0.3768, 0.7862], ["Hf", 0.2807, 0.7984, 0.8312], ["O", 0.3282, 0.0981, 0.7672], ["Hf", 0.5793, 0.8291, 0.6107], ["Be", 0.0941, 0.4073, 0.895], ["Be", 0.5867, 0.318, 0.5883], ["O", 0.1254, 0.469, 0.7006], ["Hf", 0.9602, 0.1772, 0.761], ["O", 0.4544, 0.7094, 0.9558], ["O", 0.8896, 0.7069, 0.6357], ["O", 0.1428, 0.6088, 0.9809], ["Be", 0.229, 0.5235, 0.5483], ["O", 0.3672, 0.5184, 0.5181], ["O", 0.4644, 0.2659, 0.8698], ["Hf", 0.5584, 0.6941, 0.8196], ["O", 0.1033, 0.9439, 0.8947], ["O", 0.2504, 0.1787, 0.8801], ["Hf", 0.567, 0.1551, 0.9045], ["O", 0.1118, 0.2537, 0.7306], ["O", 0.401, 0.1502, 0.5956], ["O", 0.2846, 0.8286, 0.5058], ["O", 0.5855, 0.0541, 0.7201], ["O", 0.7639, 0.297, 0.5329], ["Be", 0.8779, 0.5434, 0.9001], ["O", 0.1961, 0.8078, 0.7643], ["O", 0.6823, 0.3701, 0.7048], ["O", 0.2757, 0.9867, 0.8322], ["O", 0.8107, 0.1126, 0.7188], ["O", 0.274, 0.4267, 0.5836], ["O", 0.1186, 0.1244, 0.5806], ["Be", 0.6257, 0.4344, 0.6642], ["O", 0.6209, 0.1221, 0.9752], ["O", 0.082, 0.5662, 0.6293], ["O", 0.443, 0.2253, 0.9509], ["O", 0.7194, 0.7533, 0.8178], ["Hf", 0.278, 0.4839, 0.8102], ["O", 0.1247, 0.1303, 0.4868], ["Be", 0.0584, 0.3759, 0.7284], ["O", 0.0352, 0.3294, 0.6007], ["Be", 0.7864, 0.4343, 0.5401], ["Be", 0.8577, 0.8488, 0.6435], ["O", 0.5262, 0.5221, 0.6789], ["O", 0.5199, 0.9873, 0.6371], ["O", 0.8009, 0.1971, 0.7945], ["Be", 0.8026, 0.2121, 0.8992], ["O", 0.0319, 0.2184, 0.8191], ["O", 0.3249, 0.3878, 0.6832], ["Hf", 0.5852, 0.3886, 0.8492], ["Hf", 0.33, 0.3384, 0.9138], ["Be", 0.8772, 0.7033, 0.6913], ["O", 0.6301, 0.1235, 0.4946], ["O", 0.9256, 0.3658, 0.741], ["Hf", 0.6593, 0.2098, 0.7465], ["Be", 0.8329, 0.672, 0.8275], ["O", 0.8738, 0.1363, 0.5892], ["O", 0.1437, 0.1062, 0.9674], ["Hf", 0.4959, 0.4508, 0.7419], ["O", 0.3219, 0.4275, 0.9702], ["Hf", 0.4543, 0.0229, 0.8111], ["Be", 0.7912, 0.9799, 0.9003], ["O", 0.036, 0.9239, 0.5186], ["O", 0.5407, 0.7396, 0.8851], ["Be", 0.3732, 0.8931, 0.5429]]}, "definitions": "The barrier for holes is the channel's valence edge less the insulator's, and that for electrons is the insulator's conduction edge less the channel's. By our own rule, the glass's valence edge passes over one filled level for every 20 anions, which in oxides usually puts it 0.2 to 0.7 eV under the highest, and with nitrogen can put it further. Its conduction edge passes over up to as many empty levels that are spread over fewer than ten atoms.", "run_times": ["r²SCAN and HSE06 on the channel's crystal in our DFT code (8 atoms): 44 s on 16 vCPUs (Intel Xeon).", "melt, quench and vibrations of the glass with PET-MAD, 6 runs (120 atoms): 1,316 to 4,186 s each on 4 vCPUs (AMD EPYC, Intel Xeon).", "r²SCAN relaxation of the glass in our DFT code, 6 runs (120 atoms): 196 to 1,055 s each on 16 vCPUs (AMD EPYC, Intel Xeon).", "levels of the glass in our DFT code, once with HSE06 and twice with dielectric-dependent PBE0, 6 runs (120 atoms): 458 to 954 s each on 16 vCPUs (AMD EPYC, Intel Xeon).", "melt and quench of the insulator on the channel with PET-MAD, 10 runs (248 atoms): 829 to 1,494 s each on 16 vCPUs (AMD EPYC, Intel Xeon).", "r²SCAN relaxation of the stack in our DFT code, 10 runs (248 atoms): 217 to 675 s each on 16 vCPUs (AMD EPYC, Intel Xeon)."]}